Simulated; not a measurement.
{"formula": "Sc2HfGa2", "space_group": "P4/mbm", "property": "magnetic ground state among collinear orders", "method": {"name": "r²SCAN", "program": "dft", "known_error": "On metals with no moment on V to Ni or in an f shell in our tests, it told rightly whether a magnet has a net moment or is an antiferromagnet in 4 of 7, gave moments to 7 of 18 that have no magnetic order, and made weak magnets' moments several times too large. Its competing phases and elements may have used any of our builds. Put on one zero, their energies agreed within 0.13 meV per atom in nine of ten, but about one magnetic run in fifty ended in another state."}, "notes": ["The moments are spins alone, and a site's is that within a sphere whose radius is about 0.4 of its atom's shortest bond.", "The values with spin–orbit coupling rest on a further run, with no atom moved and the spins started along c. All the others leave it out.", "r²SCAN can give a metal moments that are too large, or that the real one lacks, and can choose the wrong order."], "caution": "Some of these results are doubtful; see the notes after them.", "structure": {"cell": {"a": 7.473, "c": 3.56}, "sites": [["Sc", "4g", 0.1765, 0.6765, 0], ["Hf", "2b", 0, 0, 0.5], ["Ga", "4h", 0.3764, 0.8764, 0.5]], "relaxed_in": "r²SCAN", "starting_structure": "a calculated one from the Alexandria database"}, "values": {"magnetic_order": "ferromagnetic", "kind_of_order_is_decided_in_this_method": true, "net_moment_μB_per_formula_unit": 1.45, "magnetisation_T": 0.17, "site_moments_μB": {"Sc": 0.18, "Hf": 0.4}, "spin_polarisation_at_fermi_level_percent": -4, "with_spin_orbit": {"sizes_of_spin_moments_μB": {"Sc": 0.16, "Hf": 0.37}, "net_spin_moment_μB_per_formula_unit": 1.31}, "without_it_on_the_same_k_points": {"sizes_of_spin_moments_μB": {"Sc": 0.16, "Hf": 0.38}, "net_spin_moment_μB_per_formula_unit": 1.34}, "list_of_orders": [{"order": "parallel spins", "energy_meV_per_magnetic_atom": 0}, {"order": "spins opposed in none of the Hf–Hf pairs at 3.53 Å and all at 5.30 Å (no moment on Sc)", "energy_meV_per_magnetic_atom": 16.8}, {"order": "spins opposed in all of the Hf–Hf pairs at 3.53 Å and half at 5.30 Å (no moment on Sc and 0.2 μB on Hf)", "energy_meV_per_magnetic_atom": 30}, {"order": "spins opposed in all of the Hf–Hf pairs at 3.53 Å and none at 5.30 Å (no moment on Sc and 0.2 μB on Hf)", "energy_meV_per_magnetic_atom": 32}]}, "ground_state": {"method": "r²SCAN", "program": "dft", "energy_above_hull_meV_per_atom": 100}, "notes_on_the_results": {"notes": ["By their coarse meshes of k-points, the list's energies can be several meV off.", "The polarisation is averaged over about 0.1 eV, and is negative since it favours the minority spin.", "This is the lowest state found from 13 collinear starts. The list's distances and energies, per Hf, are from rougher runs with fewer k-points, on the structure relaxed from parallel spins. With the two compared states relaxed and with the full k-points, the best other state lies 19.2 meV per Hf higher. Most of the moment lies outside the spheres of the atoms that count as magnetic, so these energies aren't couplings between those atoms' spins. The list leaves out the state without moments, which lies at +34."]}}